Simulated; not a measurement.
{"formula": "KCoMoS3", "space_group": "P2_1/m", "property": "band gap", "method": {"name": "HSE06, without phonons or spin–orbit coupling", "program": "dft", "known_error": "In our tests on 44 magnetic insulators of 3d metals, HSE06 missed the measured gap, mostly an edge of absorption, by 0.7 eV on average, and was usually too wide."}, "notes": ["Whether the gap is direct is judged in the zone of the magnetic cell, which is twice as large as the crystal's primitive cell and folds its bands.", "HSE06 can open a false gap in a magnetic chalcogenide, pnictide or intermetallic compound of V, Cr, Fe, Co or Ni that is really a metal, or make a real gap far too wide: in one of our tests three times the measured one.", "The remaining notes are on the crystal's structure and ground state.", "r²SCAN's large moments can open a gap in a chalcogenide or pnictide of Fe, Co or Ni that is really a metal, as FeSe is, though a real gap may also be over twice as wide.", "r²SCAN can choose the wrong magnetic order, or give one to a crystal that really has none.", "r²SCAN puts the magnetic metals Cr, Fe and Co too low in energy beside many of their compounds, so this crystal's energy above the hull may be too high."], "structure": {"cell": {"a": 8.272, "b": 3.624, "c": 9.063, "beta": 113.83}, "sites": [["K", "2e", 0.2333, 0.25, 0.2521], ["Co", "2e", 0.0796, 0.25, 0.6042], ["Mo", "2e", 0.6903, 0.25, 0.1668], ["S", "2e", 0.1179, 0.25, 0.8593], ["S", "2e", 0.5289, 0.25, 0.861], ["S", "2e", 0.7804, 0.25, 0.4535]], "relaxed_in": "r²SCAN", "starting_structure": "a calculated one from the Alexandria database"}, "values": {"band_gap_eV": 1.54, "gap_type": "indirect", "least_direct_gap_eV": 1.64}, "ground_state": {"method": "r²SCAN", "program": "dft", "energy_above_hull_meV_per_atom": 41, "band_gap_eV": 0.36, "magnetic_order": "antiferromagnetic"}, "run_times": {"this_property": ["HSE06 single point with band energies (24 atoms, 18 k-points, bands at 8 k-points, spin-polarised): 1.7 min on 16 vCPUs (Intel Xeon)."]}}